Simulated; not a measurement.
{"formula": "SrCa2O3", "space_group": "P-3m1", "property": "point defect", "of": {"defect": "O vacancy", "site": ["O", "1b", 0, 0, 0.5]}, "method": {"name": "HSE06 supercell at one k-point, with the atoms held where r²SCAN left them after a search in PBEsol, and corrected for its size", "program": "VASP 6.6.1, with our DFT code for the band gap and the permittivities, and pydefect 0.10.1 for the correction", "known_error": "Seven anion vacancies' levels were 0.5 eV from measured ones on average."}, "notes": ["The remaining notes are on the crystal's structure and ground state.", "The gap in r²SCAN is typically 20 to 30% too narrow, by our tests."], "caution": "Some of these results are doubtful; see the notes after them.", "structure": {"cell": {"a": 3.474, "c": 8.536}, "sites": [["Sr", "1a", 0, 0, 0], ["Ca", "2d", "1/3", "2/3", 0.3401], ["O", "1b", 0, 0, 0.5], ["O", "2d", "1/3", "2/3", 0.8198]], "relaxed_in": "r²SCAN", "starting_structure": "a calculated one from the Open Quantum Materials Database"}, "values": {"host_band_gap_eV": 5.0, "stable_charges": [2, 1, 0], "further_charges_may_be_stable": true, "transition_levels": [{"charges": "+2/+1", "above_valence_band_eV": 2.28, "below_conduction_band_eV": 2.72}, {"charges": "+1/0", "above_valence_band_eV": 3.85, "below_conduction_band_eV": 1.15}]}, "ground_state": {"method": "r²SCAN", "program": "our DFT code", "energy_above_hull_meV_per_atom": 25, "magnetic_order": "none"}, "notes_on_the_results": {"notes": ["Charges from +2 to 0 were calculated, in a supercell of 54 atoms whose images lie 10.4 Å apart. There, at one mean-value k-point, away from Γ, VASP relaxed six defect structures with PBEsol, and then, with r²SCAN, the best at each charge that the defect held. A relaxation stops, often at its first step in the second functional, once it is predicted to gain under 4 meV more in the first or 8 meV in the second, and that gain is counted. One that runs out of steps may have up to 50 meV left. The size correction (after Kumagai and Oba) uses a static permittivity of 15.2 to 15.3 by axis. Of two sites it is on the one that is lowest at a charge of +2, by 0.09 eV in PBEsol. Its other charges were started only there, and on another site its levels may differ.", "VASP then ran HSE06 on three of the defect's structures and on the perfect cell, with the atoms held. Those are the states that were stable in r²SCAN or might become so, and the hybrid hasn't tested any other charge. The valence-band top is the perfect cell's highest level, moved by r²SCAN's step from its k-point to the true top, and the gap of 5.0 eV is HSE06's by our DFT code.", "As the Fermi level rises through the gap, the defect's charge goes from +2 to +1, then 0. (+2/+1) lies 2.28 eV above the valence-band top and 2.72 eV below the conduction-band bottom. (+1/0) lies 3.85 eV above the valence-band top and 1.15 eV below the conduction-band bottom. No negative state was found to be stable in the gap.", "Counting from the valence-band top, the study from r²SCAN's energies, in the same gap, has (+2/+1) at 2.27 eV; (+1/0) at 3.93 eV.", "At a charge of +2, its 6 nearest Ca (at first 2.43 Å away) move about 0.2 Å outwards. At a charge of +1, with one unpaired electron and 68% of the atoms' spin on six Ca, its 6 nearest Ca (at first 2.43 Å away) move about 0.1 Å outwards. At a charge of 0, its 6 nearest Ca (at first 2.43 Å away) move about 0.05 Å outwards.", "No run was made at a negative charge, since the search stops where PBEsol shows no level of the defect's own for more electrons, so such a state isn't ruled out.", "HSE06 often makes so wide a gap too narrow, by a few tenths of an eV or, in the widest, by over 2 eV, so levels may lie further from one edge or both than is given, and one just inside the true gap may be missed."]}, "run_times": {"this_property": ["Our DFT code, r²SCAN single point (6 atoms, 144 k-points): 4 s on 4 vCPUs (AMD EPYC).", "Our DFT code, HSE06 single point with band energies (6 atoms, 81 k-points, bands at 1 k-point): 15 s on 16 vCPUs (AMD EPYC).", "Our DFT code, r²SCAN single point with band energies (6 atoms, 243 k-points, bands at 4 k-points): 5 s on 4 vCPUs (AMD EPYC).", "Our DFT code, r²SCAN DFPT Γ-point phonons, permittivity and Born charges with their ground state (6 atoms, 144 k-points, further k-points of its own for the field's response): 31 s on 4 vCPUs (AMD EPYC).", "pydefect, finite-size charge corrections, 8 runs: 2 s each on 4 vCPUs, summing to 16 s.", "Its runs, timed or not, include those on the perfect crystal, and the semilocal search for the defect's structures."]}}